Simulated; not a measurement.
{"film": "amorphous As₂Se₃", "guest": "Mo", "charge": "0", "method": "Plane-wave PAW DFT in our DFT code, at Γ, in fixed periodic cells with one added atom of the guest. Many starts were proposed by a learned potential, and r²SCAN found every structure here, with a cutoff of 330 eV, coarse grids and a held total spin. Energies are single points at those structures, with a free spin and the program's search for lower electronic states, in r²SCAN, r²SCAN+rVV10 and PBEsol at 570 eV, and in HSE06 and DD-PBE0 at 510 eV. (The cutoffs are smooth, and the program's warnings quote their upper ends, 10% higher.) Another method may prefer another site, spin or path than r²SCAN's. DD-PBE0 is PBE0 with 1/ε∞ of exact exchange, here 0.13. A full shell with a wide gap was tested for a magnetic state only in r²SCAN. There is no spin–orbit coupling, and no thermal or zero-point term. A cell's highest filled and lowest empty Kohn–Sham levels are given where they lie at the guest, shifted for its images, which can put them outside the gap.", "cells": "The film is modelled by 6 periodic cells, with no surface, which were chosen from 10 for a low energy and a wide gap. First a learned NEP potential quenched them from the melt at a median rate of about 0.5 K/ps under 0.3 GPa, and the learned PET-MAD-S 1.6 annealed those. r²SCAN, in an earlier build of our DFT code, then aged each by keeping whichever of over 100 local disturbances lowered it, and r²SCAN+rVV10 relaxed it to zero stress. This record uses 2 of them.", "check_against_measurements": "This film and charge haven't been checked. In the method's main check, which it missed, singly charged ions' barriers in SiO₂ and As₂Se₃ were about a quarter too low. Six looser comparisons were from 56% too low to 31% too high, and four disputed or doubtful measurements were missed by factors of 2 to 9.", "known_errors": "Cells' barriers scatter by a median 21% of their mean. A missed chain leaves a barrier too high, and a missed site too low. Searched twice as hard from another seed, 11 barriers under 2.8 eV moved by a mean of 7% (37% at worst). Higher ones are usually too high: 11 moved by a mean of 12% (39% at worst), mostly downwards. The RPA, at r²SCAN's structures, differed from 113 full shells' barriers by a mean of 4%, and VASP's r²SCAN from 14 barriers by 1%. In cells four times as large, 9 barriers at charge +1 moved by a mean of 1.4%, and 3 other saddles weren't found again. Real films have rarer and deeper traps, and other defects, than a few small cells do.", "film_alone": {"atoms_in_a_cell": {"As": 42, "Se": 63}, "density_g_per_cm3": 4.47, "r²SCAN_permittivity_at_Γ_as_a_median_of_three_cells": {"static": 10.57, "optical": 7.47}, "gap_at_Γ_eV": {"r²SCAN": 1.52, "r²SCAN+rVV10": 1.5, "PBEsol": 1.23, "HSE06": 2.0, "DD-PBE0": 2.0}, "flaws_summed_over_these_cells": {"As with 4 bonds": 1, "Se with 3 bonds": 2, "Se with 1 bonds": 1}}, "definitions": "A cell's barrier is the highest top on the lowest chain of hops found that takes the guest from its lowest site to a site at least 10 Å away, and counts from the lowest site. The search, in r²SCAN, pulled the guest from the low sites in many directions, ran elastic bands between some of them, converged the saddles that mattered, and relaxed to both sides of each. The other methods were run only at the first site and r²SCAN's one or two highest tops, so they can miss their own highest. It's that atom's own barrier, with no field and no other defect. The charge is the whole cell's, and the barrier has no correction for its images. The film's strain energy is that of its atoms as they stand, with the guest taken away, over the untouched film. Its lasting change compares the last site with the first, each emptied and relaxed. Two of the film's atoms count as bonded up to 0.33 Å over their covalent radii's sum, unless both are Si, Ge, B or P and they share two or more N, O or C neighbours. A bond is listed as broken or made only if their distance also changes by over 0.5 Å, and a metal's contacts with metals, Si or Ge aren't listed.", "this_charge's_mean_energy_over_the_stablest_at_mid-gap_eV": {"r²SCAN": 0.0, "HSE06": 0.04}, "methods_spread_percent_of_r²SCAN's": 29, "methods_agree_on_the_cells'_order": true, "by_cell": {"cell 1": {"search": "268 pulls (105 of them drawing together atoms of the film that had lost a bond) and 8 bands met 252 sites and 6 converged saddles, in 16,914 force calls, of which the last 7,580 gained little or nothing.", "r²SCAN": {"lowest_site": {"film's_bonds_changed": {"broken": {"As–Se": 4, "Se–Se": 1}, "made": {"As–Se": 3}}, "neighbours_Å": "Se 2.31, Se 2.50, Se 2.56, As 2.56, Se 2.61, Se 2.62", "guest's_Bader_charge_e": 1.13, "cell's_moment_μB": 0, "film's_strain_energy_eV": 3.86, "atoms_within_3.6_Å_of_the_guest_xyz": "Se -2.09 -0.97 0.10; Se 1.88 -0.94 1.36; Se -0.01 1.00 -2.35; As -0.74 1.10 2.19; Se 0.77 -2.21 -1.15; Se -0.69 2.51 0.27"}, "highest_top": {"distance_from_the_lowest_site_Å": 6.3, "film's_bonds_changed_since_then": {"broken": {"As–Se": 3}, "made": {"As–Se": 4, "Se–Se": 1}}, "neighbours_Å": "Se 2.47, Se 2.50, As 2.63, Se 2.68, Se 2.68, Se 2.70, Se 2.96", "guest's_Bader_charge_e": 1.09, "cell's_moment_μB": 0, "lowest_empty_level": {"over_the_film's_valence_edge_eV": 0.88, "share_on_the_guest": 0.3}, "film's_strain_energy_eV": 4.51, "atoms_within_3.6_Å_of_the_guest_xyz": "Se 0.47 0.60 2.35; Se 0.40 2.34 -0.79; As 0.93 -1.69 1.80; Se 2.64 -0.11 -0.45; Se -2.28 -1.37 0.36; Se -0.11 -2.05 -1.75; Se -2.16 1.91 0.67"}, "hops": [{"top_eV": 1.87, "top_is": "the highest point of a pull or a band, as no saddle converged", "neighbours_at_the_top_Å": "Se 2.40, Se 2.54, As 2.59, Se 2.62, Se 2.68, Se 2.72, Se 3.18", "next_site_eV": 0.68, "neighbours_there_Å": "Se 2.35, Se 2.37, Se 2.43, Se 2.52, Se 2.56", "guest_moves_Å": 2.3, "film's_largest_move_Å": 1.4, "lesser_sites_passed": 2}, {"top_eV": 2.12, "top_is": "the highest point of a pull or a band, as no saddle converged", "neighbours_at_the_top_Å": "Se 2.41, Se 2.45, Se 2.56, Se 2.58, Se 2.62, Se 3.11, As 3.26", "next_site_eV": 0.94, "neighbours_there_Å": "Se 2.43, Se 2.47, As 2.58, Se 2.64, Se 2.64, Se 2.73, Se 2.78", "guest_moves_Å": 2.2, "film's_largest_move_Å": 1.3, "lesser_sites_passed": 2}, {"top_eV": 2.98, "top_is": "the highest point of a pull or a band, as no saddle converged", "neighbours_at_the_top_Å": "Se 2.31, Se 2.40, Se 2.56, Se 2.78, As 2.86, Se 2.97", "next_site_eV": 1.38, "neighbours_there_Å": "Se 2.36, Se 2.49, Se 2.54, Se 2.62, As 2.68, Se 2.70", "guest_moves_Å": 0.8, "film's_largest_move_Å": 2.2}, {"top_eV": 2.99, "top_is": "the highest point of a pull or a band, as no saddle converged", "neighbours_at_the_top_Å": "Se 2.47, Se 2.50, As 2.63, Se 2.68, Se 2.68, Se 2.70, Se 2.96", "next_site_eV": 1.87, "neighbours_there_Å": "As 2.37, Se 2.42, Se 2.52, Se 2.52, Se 2.60, As 2.93", "guest_moves_Å": 3.7, "film's_largest_move_Å": 1.1, "lesser_sites_passed": 2}, {"top_eV": 2.54, "top_is": "the highest point of a pull or a band, as no saddle converged", "neighbours_at_the_top_Å": "Se 2.48, Se 2.52, Se 2.52, Se 2.57, Se 2.85, Se 2.88, Se 2.92, As 3.31", "next_site_eV": 2.05, "neighbours_there_Å": "Se 2.54, Se 2.56, Se 2.59, Se 2.60, Se 2.64, Se 2.67, Se 2.67", "guest_moves_Å": 1.7, "film's_largest_move_Å": 1.5}, {"top_eV": 2.94, "neighbours_at_the_top_Å": "Se 2.42, Se 2.50, Se 2.52, Se 2.58, As 2.61, Se 2.65, Se 3.31", "next_site_eV": 2.54, "neighbours_there_Å": "Se 2.38, Se 2.46, As 2.50, Se 2.55, Se 2.58, Se 2.59", "guest_moves_Å": 1.7, "film's_largest_move_Å": 1.1, "lesser_sites_passed": 1}], "film's_bonds_changed_at_the_end": {"broken": {"As–Se": 6}, "made": {"As–Se": 6}}, "lasting_change_in_the_film_eV": 1.36}}, "cell 2": {"search": "99 pulls and 8 bands met 129 sites and 14 converged saddles, in 7,535 force calls, of which the last 4,065 gained little or nothing.", "r²SCAN": {"lowest_site": {"film's_bonds_changed": {"broken": {"As–Se": 7, "Se–Se": 1}, "made": {"As–Se": 5}}, "neighbours_Å": "Se 2.24, As 2.45, Se 2.51, Se 2.52, Se 2.78, Se 2.83", "guest's_Bader_charge_e": 1.11, "cell's_moment_μB": 0, "highest_filled_level": {"over_the_film's_valence_edge_eV": 0.38, "share_on_the_guest": 0.26}, "film's_strain_energy_eV": 3.43}, "highest_top": {"distance_from_the_lowest_site_Å": 6.7, "film's_bonds_changed_since_then": {"broken": {"As–Se": 3}, "made": {"As–Se": 2, "As–As": 1}}, "neighbours_Å": "Se 2.23, Se 2.44, Se 2.50, Se 2.64, Se 2.79, Se 3.02", "guest's_Bader_charge_e": 1.17, "cell's_moment_μB": 0.0, "guest's_Hirshfeld_moment_μB": 0.23, "highest_filled_level": {"over_the_film's_valence_edge_eV": 0.73, "share_on_the_guest": 0.32}, "film's_strain_energy_eV": 4.43, "atoms_within_3.6_Å_of_the_guest_xyz": "Se 1.85 -1.24 0.15; Se 0.84 2.07 -0.99; Se -0.56 0.46 2.39; Se -0.72 -0.56 -2.48; Se -2.74 0.50 0.11; Se -1.57 -2.58 -0.14; As -2.74 -1.41 1.74; As -0.77 3.44 0.35; As -2.89 -1.22 -1.66"}, "hops": [{"top_eV": 1.35, "top_is": "the highest point of a pull or a band, as no saddle converged", "neighbours_at_the_top_Å": "Se 2.26, Se 2.44, Se 2.57, Se 2.60, Se 2.65, Se 3.06", "next_site_eV": 0.18, "neighbours_there_Å": "Se 2.26, Se 2.47, Se 2.55, Se 2.57, Se 2.63, Se 2.92", "guest_moves_Å": 1.9, "film's_largest_move_Å": 1.1, "lesser_sites_passed": 1}, {"top_eV": 1.44, "top_is": "the highest point of a pull or a band, as no saddle converged", "neighbours_at_the_top_Å": "Se 2.21, Se 2.44, Se 2.52, Se 2.70, Se 2.84", "next_site_eV": 0.35, "neighbours_there_Å": "Se 2.23, Se 2.50, Se 2.52, Se 2.53, Se 2.61, As 2.79", "guest_moves_Å": 3.6, "film's_largest_move_Å": 3.8, "lesser_sites_passed": 2}, {"top_eV": 1.16, "neighbours_at_the_top_Å": "Se 2.24, Se 2.34, Se 2.38, Se 2.60, As 2.75", "next_site_eV": 0.85, "neighbours_there_Å": "Se 2.23, Se 2.40, Se 2.44, Se 2.52, As 2.72", "guest_moves_Å": 0.6, "film's_largest_move_Å": 1.4, "lesser_sites_passed": 1}, {"neighbours_at_the_top_Å": "Se 2.23, Se 2.44, Se 2.50, Se 2.64, Se 2.79, Se 3.02", "next_site_eV": 0.5, "neighbours_there_Å": "Se 2.24, As 2.52, Se 2.52, Se 2.55, Se 2.66, Se 2.75, Se 2.81", "guest_moves_Å": 1.3, "film's_largest_move_Å": 1.9, "lesser_sites_passed": 1}, {"top_eV": 1.6, "neighbours_at_the_top_Å": "Se 2.30, Se 2.34, Se 2.67, Se 2.67, Se 2.71, As 2.82, As 2.84", "next_site_eV": 0.63, "neighbours_there_Å": "Se 2.26, Se 2.39, Se 2.40, As 2.56, Se 2.61, Se 3.15", "guest_moves_Å": 2.3, "film's_largest_move_Å": 0.9, "lesser_sites_passed": 2}, {"top_eV": 1.41, "neighbours_at_the_top_Å": "Se 2.28, Se 2.30, Se 2.54, As 2.60, Se 2.65", "next_site_eV": 0.78, "neighbours_there_Å": "Se 2.26, Se 2.26, Se 2.52, Se 2.61, As 2.69", "guest_moves_Å": 1.7, "film's_largest_move_Å": 1.9, "lesser_sites_passed": 1}], "film's_bonds_changed_at_the_end": {"broken": {"As–Se": 11}, "made": {"As–Se": 10, "As–As": 1}}, "lasting_change_in_the_film_eV": 1.42}}}, "doubts": ["Some of these results are doubtful; see the notes after them."], "notes_on_the_results": {"doubts": ["The highest top in cell 1 is the highest point of a pull or a band, as no saddle converged, so it's rough.", "In cell 1 the guest leaves the film damaged, so a lower way probably exists, which may be a collective one.", "At the lowest site in cell 2, the guest binds to or undoes a flaw of the cell's own (Se with 1 bonds, Se with 3 bonds), which may hold some of the charge, and may be rarer in a real film.", "In cell 2 the guest leaves the film damaged, so a lower way probably exists, which may be a collective one.", "In cell 2 a clearly lower chain goes 9.5 Å, so the barrier depends much on the distance that is asked."]}, "run_times": ["further relaxations at one charge, in r²SCAN at the searches' cutoff, in our DFT code, 2 runs (106 atoms): 174 to 196 s each on one H100.", "a stretch of the search for hops, in r²SCAN at the searches' cutoff, in our DFT code, 3 runs (106 atoms): 485 to 1,594 s each on one H100.", "searches for saddles and their ends with a learned potential, and not DFT, 2 runs (106 atoms): 751 to 873 s each on one shared H100.", "single points in r²SCAN, with the search for lower states, in our DFT code, 8 runs (105 to 106 atoms): 459 to 7,837 s each on 8 vCPUs (AMD EPYC 9755).", "single points in r²SCAN, then r²SCAN+rVV10, then PBEsol, with the search for lower states, in our DFT code, 5 runs (106 atoms): 884 to 1,725 s each on 8 vCPUs (AMD EPYC 9755).", "single points in HSE06, then DD-PBE0, with the search for lower states, in our DFT code, 5 runs (106 atoms): 56 to 108 s each on one H100.", "relaxations of the film with the guest taken out, in r²SCAN at the searches' cutoff, in our DFT code, 2 runs (105 atoms): 732 to 1,081 s each on 4 vCPUs (AMD EPYC 9755).", "bands that could complete a lower chain, in r²SCAN at the searches' cutoff, in our DFT code (106 atoms): 41 s on one H100."]}